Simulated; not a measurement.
{"formula": "BaRhF6", "space_group": "R-3", "property": "band gap", "method": {"name": "HSE06, without phonons or spin–orbit coupling", "program": "dft", "known_error": "In our one test on a magnet of a 4d or 5d metal HSE06's gap was about 2 eV wider than the measured one, and in 44 magnetic insulators of 3d metals it missed by 0.7 eV on average."}, "notes": ["An atomic sphere holds only a third to three quarters of a 4d or 5d ion's spin.", "Coordinates of k are in the reciprocal axes of the conventional cell.", "The remaining notes are on the crystal's structure and ground state.", "r²SCAN can choose the wrong magnetic order, or give one to a crystal that really has none."], "caution": "The crystal's structure or ground state is in some doubt; see the notes after the results.", "structure": {"cell": {"a": 7.378, "c": 7.194}, "sites": [["Ba", "3a", 0, 0, 0], ["Rh", "3b", 0, 0, 0.5], ["F", "18f", 0.0694, 0.2315, 0.6629]], "relaxed_in": "r²SCAN", "starting_structure": "a guess, made by putting other elements into another crystal's structure, and relaxing or resizing it with learned potentials"}, "values": {"band_gap_eV": 2.32, "gap_type": "direct", "valence_top_at": "zone-boundary point k = (0.5, 0.5, 0)", "conduction_bottom_at": "zone-boundary point k = (0.5, 0.5, 0)", "least_direct_gap_eV": 2.32, "sizes_of_the_largest_moments_within_atomic_spheres_μB": {"Rh": 0.62}}, "ground_state": {"method": "r²SCAN", "program": "dft", "energy_above_hull_meV_per_atom": 0, "band_gap_eV": 0.5, "magnetic_order": "ferromagnetic", "kind_of_order_is_decided_in_this_method": false}, "notes_on_the_results": {"notes": ["Both edges belong to the minority spin.", "The remaining notes are on the crystal's structure and ground state.", "The magnetic order is undecided, since the lowest states are too close to rank with confidence.", "A distortion to a lower symmetry strains the crystal by up to 2.1% and shifts atoms by up to 0.02 Å, which is averaged out in the structure that is given.", "The ground state leaves out spin–orbit coupling, which is strong on Rh, and can change or remove the moments, and with them the order and any gap."]}, "run_times": {"this_property": ["HSE06 single point with band energies (8 atoms, 75 k-points, bands at 9 k-points, spin-polarised): 40 s on 16 vCPUs (AMD EPYC)."]}}